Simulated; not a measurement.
{"subject": "Si with Mn on 3.12% of the Si sites (1.5×10²¹ cm⁻³)", "series": ["Dopants on 3.12% of the Si sites of Si (1.5×10²¹ cm⁻³)", "Mn in Si"], "host": {"name": "Si", "space_group": "Fd-3m", "conventional_vectors_ang": {"a": [5.444, 0.0, 0.0], "b": [0.0, 5.444, 0.0], "c": [0.0, 0.0, 5.444]}, "about": "Its lattice was relaxed beforehand in our DFT code, with r²SCAN.", "conduction_edge_at": "0.83 of the way from Γ to X", "valence_edge_at": "Γ"}, "cell": {"about": "One neutral dopant in a periodic cell with the undoped lattice, so the dopants form an ordered array, all of them substitutional, with no pairs, clusters or compensating defects. It doesn't show whether so much can be dissolved, or how much of it would be active in a real sample. In particular, one neutral dopant can't form a negative DX centre by taking another's electron.", "formula": "Si31Mn", "nearest_dopants_apart_ang": 9.4, "vectors_ang": [[-5.444, 5.444, 5.444], [5.444, -5.444, 5.444], [5.444, 5.444, -5.444]]}, "structure": {"method": "r²SCAN in VASP 6.6.1 (our patched build), on a k-mesh of 3×3×3, through Γ, with our own optimiser. PBEsol first relaxed 7 starts with no symmetry in a cell of 64 atoms: the dopant on its site, with its neighbours moved out or in, with a bond broken in either of two ways, and shaken. r²SCAN then relaxed the lowest few there, each with the symmetry that it nearly had, and the best once more with no symmetry and a bond stretched. The lowest, and up to three others that might be lower at this concentration, were then relaxed in this cell. A form with less symmetry is taken only if it's lower by about 0.03 eV. In r²SCAN, a dopant whose valence differs from the replaced atom's began with a moment, and unless one is given lost it, or was lower without it. A hybrid's own relaxation, which wasn't run, might trap a carrier that this leaves free.", "known_error": "The search can miss a lower form for a dopant with two or more spare electrons. ", "site": "Si site, beside 4 Si", "point_group": "-43m", "keeps_the_site's_symmetry": true, "dopant's_move_ang": 0.0, "bonds_ang": ["Si 2.419", "Si 2.419", "Si 2.419", "Si 2.419"], "moment_bohr_magnetons": 3.0, "the_replaced_atom's_bonds_ang": ["Si 2.357", "Si 2.357", "Si 2.357", "Si 2.357"], "atoms_near_the_dopant_ang": ["Mn 0.000 0.000 0.000", "Si -1.397 1.397 1.397", "Si -1.397 -1.397 -1.397", "Si 1.397 -1.397 1.397", "Si 1.397 1.397 -1.397", "Si -0.002 -2.730 2.730", "Si -0.002 2.730 -2.730", "Si -2.730 -0.002 2.730", "Si 2.730 2.730 0.002", "Si 2.730 0.002 2.730", "Si -2.730 2.730 -0.002", "Si 0.002 2.730 2.730", "Si 0.002 -2.730 -2.730", "Si 2.730 -0.002 -2.730", "Si 2.730 -2.730 -0.002", "Si -2.730 0.002 -2.730", "Si -2.730 -2.730 0.002"]}, "lattice_strain": {"method": "r²SCAN in VASP 6.6.1 (our patched build): the doped cell's stress, less the undoped cell's and corrected for the plane waves' cutoff and the forces left on its atoms, over the host's stiffness. This is the strain that would free the cell, to first order, averaged over the dopant's orientations. It includes the free carriers' own effect. The bands below are at the undoped lattice, and the gap's further change is the undoped host's under this strain, in r²SCAN.", "known_error": "Against measured lattices, for 17 dopants in Si, Ge, diamond, GaAs, GaSb and two oxides, the median error in the strain over the dopants' density was 0.25 Å³, or 9%, with every sign right, which passed our check. In those oxides, Nb's in SrTiO₃ was 1% too large, and Sn's in In₂O₃ 37% too small. It has no layered host.", "mean_linear_strain_percent": 0.175, "linear_strain_over_the_dopants'_density_ang3": 1.13, "gap's_further_change_eV": 0.009}, "bands": {"method": "Each method is a self-consistent run in VASP 6.6.1 (our patched build) on the structure above, with a Gaussian smearing of 0.08 eV and no spin–orbit coupling. Our own script unfolds its orbitals by projecting them on the host's Bloch states. A doped cell's band edge is where most of the weight of the host's edge state has gone, so the dopant's own states may lie in the gap beyond it. Where the dopant splits degenerate states, an edge or valley is the mean of those that fold onto one k-point of the cell. Changes are from the same cell with no dopant, and an edge's own shift is against the mean potential at the cores of the host's atoms beyond the dopant's neighbours. A share on an atom is that of the weight within all the atoms' spheres. Carriers count as free where over half of their orbital (or 35%, if that gives a whole number of them) lies on the host's few states nearest the edge, or nearly all on its nearest dozen, and the edge itself holds some. Two filled orbitals that share one such state evenly count as one. The plane waves reach 430 eV, with the PAW files Mn_pv and Si_GW. Levels are from the doped cell's valence edge, and their ranges are over the k-points that were run. The dopant's own are the states with over a quarter of their weight on it, within the energies that were looked at. For these levels, an edge that isn't well defined is taken as the undoped cell's, aligned by the potential at the cores, or, in a cell with no free carriers or partly filled band, as its lowest empty level, if that is higher.", "known_error": "Which of a dopant's carriers are bound, and its own levels, weren't checked against measurements, and one dopant in a cell can't be a mixture of charge states. Mo on 6.25% of In₂O₃'s In sites has no free electrons here in HSE06, though measured Mo-doped films have 2 to 5×10²⁰ cm⁻³. In our tests on F in ZnO and Al in Si, a cutoff of 620 eV with finer grids moved the meta-GGAs' change of gap, Fermi level and mass by at most 1%. For Al in 54 atoms of Si, a finer k-mesh moved HSE06's by 3%, 1% and under 1%. The array's shape matters. For 147 dopants in two shapes of cell, scaled to one concentration, r²SCAN's change of gap differed by a median of 0.012 eV (28% of it), and for one in ten by over 0.04 eV, or more than its own size. ", "HSE06, a screened hybrid": {"k_mesh": "2×2×2, shifted off Γ", "spin": "It was started with a moment, and the array's moments are all parallel. An edge's level is the two spins' mean.", "outcome": "The dopant mixes so strongly with the host's valence band that its holes are neither clearly free nor clearly bound, so they are given no number, Fermi level or mass.", "moment_bohr_magnetons": {"cell": 3.0, "in_the_dopant's_sphere": 3.86, "in_its_neighbours'": -0.44}, "undoped_gap_eV": 1.142, "conduction_edge": {"shift_eV": 0.112, "weight_kept_percent": 87, "on_the_dopant_percent": 11.0, "minority_spin_over_majority_eV": -0.18}, "valence_edge": {"note": "It isn't well defined, since the dopant spreads its weight over levels that lie well apart.", "split_in_the_majority_spin_between": [{"shift_eV": -0.523, "weight_percent": 47}, {"shift_eV": 1.072, "weight_percent": 46}]}, "impurity_bands_in_the_gap": [{"spin": "majority", "range_at_its_few_k_points_eV": [0.01, 1.07], "on_the_dopant_percent": 23, "on_its_neighbours_percent": 33, "can_hold_electrons": 3}], "dopant's_own_levels": [{"shell": "d", "lies": "in the conduction band", "spin": "minority", "mean_eV": 2.19, "range_eV": [1.81, 2.31], "filled_percent": 0, "on_the_dopant_percent": 52}, {"shell": "d", "lies": "in the conduction band", "spin": "minority", "mean_eV": 3.56, "range_eV": [3.54, 3.59], "filled_percent": 0, "on_the_dopant_percent": 58}], "energies_looked_at_eV": [-0.8, 3.7], "notes": ["Its k-mesh is too coarse to give a wide band's mean level or filling, and may part one such band into several entries."]}, "r²SCAN, a meta-GGA": {"k_mesh": "6×6×6, shifted off Γ", "spin": "It was started with a moment, and the array's moments are all parallel. An edge's level is the two spins' mean.", "outcome": "The dopant mixes so strongly with the host's valence band that its holes are neither clearly free nor clearly bound, so they are given no number, Fermi level or mass.", "moment_bohr_magnetons": {"cell": 3.0, "in_the_dopant's_sphere": 3.5, "in_its_neighbours'": -0.33}, "undoped_gap_eV": 0.779, "conduction_edge": {"shift_eV": 0.11, "weight_kept_percent": 77, "on_the_dopant_percent": 19.0, "split_in_the_minority_spin_between": [{"shift_eV": -0.011, "weight_percent": 77}, {"shift_eV": 0.786, "weight_percent": 10}], "minority_spin_over_majority_eV": -0.242}, "valence_edge": {"note": "It isn't well defined, since the dopant spreads its weight over levels that lie well apart.", "split_in_the_majority_spin_between": [{"shift_eV": -0.513, "weight_percent": 47}, {"shift_eV": 0.898, "weight_percent": 43}]}, "impurity_bands_in_the_gap": [{"spin": "majority", "mean_eV": 0.13, "range_eV": [-0.09, 0.9], "filled_percent": 79, "on_the_dopant_percent": 35, "on_its_neighbours_percent": 29, "can_hold_electrons": 1}, {"spin": "majority", "mean_eV": 0.46, "range_eV": [0.19, 0.9], "filled_percent": 10, "on_the_dopant_percent": 28, "on_its_neighbours_percent": 28, "can_hold_electrons": 2}], "dopant's_own_levels": [{"shell": "d", "lies": "in the valence band", "spin": "minority", "mean_eV": -0.77, "range_eV": [-1.18, -0.34], "filled_percent": 100, "on_the_dopant_percent": 31}, {"shell": "d", "lies": "in the gap", "spin": "majority", "mean_eV": 0.21, "range_eV": [-0.01, 0.58], "filled_percent": 58, "on_the_dopant_percent": 34}, {"shell": "d", "lies": "in the conduction band", "spin": "minority", "mean_eV": 1.68, "range_eV": [0.75, 3.13], "filled_percent": 0, "on_the_dopant_percent": 57}], "energies_looked_at_eV": [-1.3, 3.3]}, "TASK, a meta-GGA made for band gaps": {"k_mesh": "6×6×6, shifted off Γ", "spin": "It was started with a moment, and the array's moments are all parallel. An edge's level is the two spins' mean.", "outcome": "The dopant mixes so strongly with the host's valence band that its holes are neither clearly free nor clearly bound, so they are given no number, Fermi level or mass.", "moment_bohr_magnetons": {"cell": 3.0, "in_the_dopant's_sphere": 3.75, "in_its_neighbours'": -0.45}, "undoped_gap_eV": 1.024, "conduction_edge": {"shift_eV": 0.13, "weight_kept_percent": 83, "on_the_dopant_percent": 14.0, "minority_spin_over_majority_eV": -0.194}, "valence_edge": {"note": "It isn't well defined, since the dopant spreads its weight over levels that lie well apart.", "split_in_the_majority_spin_between": [{"shift_eV": -0.612, "weight_percent": 41}, {"shift_eV": 0.892, "weight_percent": 53}]}, "impurity_bands_in_the_gap": [{"spin": "majority", "mean_eV": 0.38, "range_eV": [0.04, 0.89], "filled_percent": 11, "on_the_dopant_percent": 26, "on_its_neighbours_percent": 30, "can_hold_electrons": 2}], "dopant's_own_levels": [{"shell": "d", "lies": "in the valence band", "spin": "minority", "mean_eV": -0.79, "range_eV": [-1.23, -0.32], "filled_percent": 100, "on_the_dopant_percent": 28}, {"shell": "d", "lies": "in the gap", "spin": "majority", "mean_eV": 0.11, "range_eV": [-0.15, 0.49], "filled_percent": 54, "on_the_dopant_percent": 31}, {"shell": "d", "lies": "in the conduction band", "spin": "minority", "mean_eV": 2.18, "range_eV": [1.05, 3.9], "filled_percent": 0, "on_the_dopant_percent": 52}], "energies_looked_at_eV": [-0.9, 3.5]}, "LAK, a meta-GGA made for gaps and bonding": {"k_mesh": "6×6×6, shifted off Γ", "spin": "It was started with a moment, and the array's moments are all parallel. An edge's level is the two spins' mean.", "outcome": "The dopant mixes so strongly with the host's valence band that its holes are neither clearly free nor clearly bound, so they are given no number, Fermi level or mass.", "moment_bohr_magnetons": {"cell": 3.0, "in_the_dopant's_sphere": 3.57, "in_its_neighbours'": -0.37}, "undoped_gap_eV": 1.137, "conduction_edge": {"shift_eV": 0.093, "weight_kept_percent": 76, "on_the_dopant_percent": 20.0, "split_in_the_minority_spin_between": [{"shift_eV": -0.029, "weight_percent": 76}, {"shift_eV": 0.754, "weight_percent": 10}], "minority_spin_over_majority_eV": -0.244}, "valence_edge": {"note": "It isn't well defined, since the dopant spreads its weight over levels that lie well apart.", "split_in_the_majority_spin_between": [{"shift_eV": -0.493, "weight_percent": 50}, {"shift_eV": 0.993, "weight_percent": 44}]}, "impurity_bands_in_the_gap": [{"spin": "majority", "mean_eV": 0.47, "range_eV": [0.07, 0.99], "filled_percent": 33, "on_the_dopant_percent": 32, "on_its_neighbours_percent": 30, "can_hold_electrons": 3}], "dopant's_own_levels": [{"shell": "d", "lies": "in the valence band", "spin": "minority", "mean_eV": -0.72, "range_eV": [-1.12, -0.31], "filled_percent": 100, "on_the_dopant_percent": 29}, {"shell": "d", "lies": "in the gap", "spin": "majority", "mean_eV": 0.37, "range_eV": [0.14, 0.89], "filled_percent": 52, "on_the_dopant_percent": 35}, {"shell": "d", "lies": "in the conduction band", "spin": "minority", "mean_eV": 1.97, "range_eV": [1.09, 3.41], "filled_percent": 0, "on_the_dopant_percent": 58}], "energies_looked_at_eV": [-0.8, 3.5]}}, "run_times": ["PBEsol relaxation of a doped cell in VASP, 7 runs (64 atoms): 356 to 2,639 s each on 8 vCPUs (AMD EPYC, Intel Xeon).", "r²SCAN relaxation of a doped cell in VASP, 3 runs (64 atoms): 482 to 1,237 s each on 16 vCPUs (AMD EPYC).", "r²SCAN relaxation of a doped cell in VASP (64 atoms): 2,104 s on 32 vCPUs (AMD EPYC).", "r²SCAN relaxation of a doped cell in VASP (32 atoms): 387 s on 8 vCPUs (Intel Xeon).", "r²SCAN stress of the doped cell in VASP (32 atoms): 571 s on 16 vCPUs (AMD EPYC).", "r²SCAN stress of the undoped cell in VASP (32 atoms): 415 s on 8 vCPUs (Intel Xeon).", "r²SCAN bands of the doped cell in VASP (32 atoms): 761 s on 16 vCPUs (Intel Xeon).", "r²SCAN bands of the undoped cell in VASP (32 atoms): 321 s on 16 vCPUs (AMD EPYC).", "r²SCAN bands of the undoped cell with carriers in a uniform background in VASP (32 atoms): 297 s on 16 vCPUs (AMD EPYC).", "TASK bands of the doped cell in VASP (32 atoms): 616 s on 16 vCPUs (AMD EPYC).", "TASK bands of the undoped cell in VASP (32 atoms): 340 s on 16 vCPUs (AMD EPYC).", "LAK bands of the doped cell in VASP (32 atoms): 740 s on 16 vCPUs (AMD EPYC).", "LAK bands of the undoped cell in VASP (32 atoms): 251 s on 16 vCPUs (AMD EPYC).", "LAK bands of the undoped cell with carriers in a uniform background in VASP (32 atoms): 303 s on 16 vCPUs (AMD EPYC).", "HSE06 bands of the doped cell in VASP (32 atoms): 1,132 s on 32 vCPUs (AMD EPYC).", "HSE06 bands of the undoped cell in VASP (32 atoms): 632 s on 32 vCPUs (AMD EPYC).", "HSE06 bands of the undoped cell with carriers in a uniform background in VASP (32 atoms): 474 s on 32 vCPUs (Intel Xeon)."]}